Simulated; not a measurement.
{"material": "amorphous Zr₃₈Ta₂₂Hf₂₀Ti₂₀ oxide", "family": "amorphous high-κ oxides", "design": {"base": "Zr", "second": "Ta", "second_percent": 22, "third": "Hf", "third_percent": 20, "fourth": "Ti", "fourth_percent": 20, "nitrogen": 0}, "nominal_atomic_percent": {"Hf": 6.43, "O": 67.85, "Ta": 7.07, "Ti": 6.43, "Zr": 12.22}, "method": "The learned potential PET-MAD-S 1.6 cooled 6 melts of about 100 atoms (starting temperature 3200 to 4400 K) at 71 to 97 K/ps, with its pressure corrected to DFT's, to 45% of their starting temperature, and then to 300 K in a few ps. r²SCAN+rVV10 then relaxed each glass's atoms and volume at 0 K. Springs kept the hot anions from pairing. So fast a quench leaves more disorder than a real glass has, and the composition may really crystallise or unmix. VASP then calculated the cells in r²SCAN+rVV10 at one k-point, without spin. A cell counts as relaxed if no force is over 0.15 eV/Å. A learned potential proposes how the ions follow a strain or a field, and directions in which it slides are pinned. That can leave one cell's modulus a fifth too high. The moduli are Voigt's averages, an upper bound. Neighbours are counted within 1.32 times the cation's usual distance to its three nearest anions, and their means are over the cations. The mean bond length averages each kind of bond's median. The formation energy is from the elements' crystals and molecules, whose runs had their own cutoff and k-meshes, with no correction. The electrons' responses are plain r²SCAN's. The spectrum is of independent electrons on a finer mesh, with the empty bands raised by HSE06's shift. Tauc's line is fitted where α is 30,000 to 200,000 per cm, and no gap is given where it ends well below the cells' lowest transitions. The index is at 633 nm, from ε∞ in a finite field, with that spectrum's dispersion.", "check_against_measurements": {"summary": "Against measurements on dense films and bulk glasses of oxides and oxynitrides, this method's mean error, and its root-mean-square error in a change, were: density 1% low and 5% (45 cases); Young's modulus 18% low and 21% (29 cases); index 1% high and 3% (34 cases); dielectric constant κ 3% low and 37% (76 cases); Tauc gap 13% low and 23% (31 cases, and 1 with no value). Over amorphous materials of all sorts, they were 1% high and 2% for 50 bond lengths, and 1% high and 13% for 53 coordination numbers. No formation energy or thermal conductivity was compared.", "properties": {"density": {"bar": "met", "least_change_taken_as_resolved": "12%"}, "Young's modulus": {"bar": "missed, with an error in a change of 21% (23% among films), against a bar of 11% and 64% for predicting no change", "least_change_taken_as_resolved": "26%"}, "refractive index": {"bar": "missed, with an error in a change of 4.1% among films, against a bar of 3.5% and 19% for predicting no change", "least_change_taken_as_resolved": "7%"}, "dielectric constant κ": {"bar": "missed, with an error in a change of 37% (45% among films), against a bar of 15% and 90% for predicting no change", "least_change_taken_as_resolved": "57%"}, "Tauc gap": {"bar": "missed, with an error in a change of 23%, against a bar of 9% and 39% for predicting no change", "least_change_taken_as_resolved": "26%"}, "mean bond length": {"bar": "missed, with an error in a change of 2.7% among films, against a bar of 2% and 22% for predicting no change", "least_change_taken_as_resolved": "4%"}, "mean coordination number": {"bar": "missed, with an error in a change of 13% (15% among films), against a bar of 10% and 69% for predicting no change", "least_change_taken_as_resolved": "17%"}}}, "known_limit": "In the comparison with measurements, five of nine films with much La or Zr had a calculated κ of 1.6 to 1.8 times the measured one, though two of LaLuO₃ had a third too little. So a rise in κ that comes from adding either may not be real.", "density_g_per_cm3": {"mean": 6.473, "standard_error": 0.086, "cells": 6}, "youngs_modulus_gpa": {"mean": 117.345, "standard_error": 6.512, "cells": 6}, "refractive_index": {"mean": 2.168, "standard_error": 0.014, "cells": 4}, "static_dielectric_constant": {"mean": 21.79, "standard_error": 1.271, "cells": 4}, "tauc_gap_ev": {"mean": 4.53, "standard_error": 0.021, "cells": 4}, "mean_coordination": {"mean": 6.073, "standard_error": 0.084, "cells": 6}, "mean_bond_length_angstrom": {"mean": 2.058, "standard_error": 0.007, "cells": 6}, "formation_energy_ev_per_atom": {"mean": -3.446, "standard_error": 0.007, "cells": 6}, "reuss_lower_bound_on_youngs_modulus_gpa": 101.649, "neighbours": {"Hf": {"O": {"number": 6.41, "median_distance_angstrom": 2.111}}, "O": {"Hf": {"number": 0.614, "median_distance_angstrom": 2.111}, "Ta": {"number": 0.592, "median_distance_angstrom": 1.973}, "Ti": {"number": 0.518, "median_distance_angstrom": 1.928}, "Zr": {"number": 1.155, "median_distance_angstrom": 2.132}}, "Ta": {"O": {"number": 5.738, "median_distance_angstrom": 1.973}}, "Ti": {"O": {"number": 5.41, "median_distance_angstrom": 1.928}}, "Zr": {"O": {"number": 6.438, "median_distance_angstrom": 2.132}}}, "spectrum": {"note": "Near and below the gap it includes the defect states that so fast a quench leaves.", "photon_energy_ev": [3.5, 4.0, 4.5, 5.0, 5.5, 6.0, 6.5, 7.0, 7.5], "epsilon_2": [0.0, 0.0, 0.02, 0.42, 1.553, 2.955, 4.073, 4.884, 5.362]}, "notes_on_the_results": {"remarks": ["HSE06's highest filled and lowest empty levels at Γ, which may be a defect's, lie 4.48, 4.25, 4.56, 4.52 eV apart in the cells. It puts the six levels on each side of the gap 1.21 eV further apart, on average, than r²SCAN does.", "Tauc's line is fitted to the cells' mean r²SCAN spectrum of independent electrons, raised by that much, where α is 30,000 to 200,000 cm⁻¹. α first reaches 10,000 cm⁻¹ at 4.75 eV and 100,000 cm⁻¹ at 5.35 eV.", "The cells' own indices are 2.187, 2.126, 2.176, 2.185, and those cells' mean density is 6.486 g/cm³."]}, "run_times": ["melt and quench on the learned potential PET-MAD-S 1.6 (with VASP's single points, to correct its pressure), 6 runs (99 to 102 atoms): 8,467 to 10,363 s each on 4 vCPUs (AMD EPYC).", "r²SCAN+rVV10 relaxation in VASP, 6 runs (99 to 102 atoms): 965 to 3,330 s each on 16 vCPUs (AMD EPYC).", "r²SCAN response to a field in VASP, 4 runs (99 to 102 atoms): 1,936 to 3,103 s each on 16 vCPUs (AMD EPYC).", "r²SCAN+rVV10 force constants in VASP, 4 runs (99 to 102 atoms): 523 to 847 s each on 16 vCPUs (AMD EPYC, Intel Xeon).", "r²SCAN+rVV10 elastic constants in VASP, 6 runs (99 to 102 atoms): 1,116 to 2,009 s each on 16 vCPUs (AMD EPYC, Intel Xeon).", "HSE06 levels in VASP, 4 runs (99 to 102 atoms): 217 to 370 s each on 16 vCPUs (AMD EPYC, Intel Xeon).", "r²SCAN optical spectrum in VASP, 4 runs (99 to 102 atoms): 665 to 1,601 s each on 16 vCPUs (AMD EPYC, Intel Xeon).", "r²SCAN response to a field in VASP (again, by damped steps, as the Born charges had missed their sum rule) (99 atoms): 2,798 s on 16 vCPUs (AMD EPYC)."]}